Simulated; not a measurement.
{"formula": "V2GaGe2", "space_group": "Cmce", "property": "altermagnetism and spin splitting", "method": {"name": "r²SCAN", "program": "dft", "known_error": "Its classing of a given order agreed with a second analysis for all 137 antiferromagnets in our tests, so it is as sure as the calculated order and structure."}, "caution": "The crystal's structure or ground state is in some doubt; see the notes after the results.", "structure": {"cell": {"a": 5.235, "b": 18.262, "c": 6.274}, "sites": [["V", "8e", 0.25, 0.1673, 0.25], ["V", "8f", 0, 0.0827, 0.5579], ["Ga", "8e", 0.25, 0.022, 0.25], ["Ge", "8f", 0, 0.118, 0.9341], ["Ge", "8f", 0, 0.2231, 0.5743]], "relaxed_in": "r²SCAN", "starting_structure": "a calculated one from the Open Quantum Materials Database"}, "values": {"is_altermagnet": false, "largest_spin_moment_within_a_sphere_μB": 0.59}, "ground_state": {"method": "r²SCAN", "program": "dft", "energy_above_hull_meV_per_atom": 65, "magnetic_order": "antiferromagnetic"}, "notes_on_the_results": {"notes": ["In the calculated order, spins are parallel out to 6.32 Å, and opposed in all of the V2–V2 pairs at 6.69 Å and in all at 6.87 Å. That leaves out the V atoms with smaller moments. An element's sites are numbered as they come in the structure. The real crystal's pattern can be another.", "It isn't an altermagnet, since a translation takes one spin's atoms to the other's, which makes the two spins' bands the same at every k-point. None of the orders that were searched is one.", "The remaining notes are on the crystal's structure and ground state.", "Only some starts reach its moments, and DFT often gives such a metal moments that the real one lacks, so this one's may not be real."]}}